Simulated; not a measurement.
{"formula": "LuCoSi", "space_group": "Pnma", "property": "orbital make-up of the electronic states", "method": {"name": "r²SCAN, with Löwdin's projections of the states", "program": "our DFT code", "known_error": "In our tests on 61 crystals, our DFT code and VASP agreed within 0.05 eV on a centre and 1 point on a share nine times in ten, but another choice of orbitals often changes a share by 10 to 60% of itself, and typically moves a centre by 0.1 eV, or by 0.3 for an early metal's d and 0.7 for a metal's p."}, "notes": ["Our DFT code projects the states on free atoms' orbitals, made orthogonal by Löwdin's method, and our own script averages over energy, so counts and shares are approximate.", "A shell's centre is the mean energy of the middle 80% of its filled states, over all its element's atoms, and its marks are the means around their 10% and 90% points. Its count includes its share of the bonds, so a formally empty shell has one too.", "Energies are from the Fermi level, and states are counted down to −12 eV, or −17 for Lu 5d and Si 3p. A shell may have gaps between its marks, so its centre is a mean and needn't be a level. Weight in a distant band can pull a mark far out, and the centre too.", "Densities of states are of both spins, and are converged to about 5%, except beside narrow peaks and in dips. Those at the Fermi level are averaged over about 0.1 eV, so beside a steep edge they take in its tail.", "The rest of the states lies in shells that aren't named, such as most elements' outer s, or in no orbital, as between the atoms. Most metals' empty p shells aren't projected on, so their neighbours' counts and shares take in part of that weight.", "The d shell of Lu is wide enough to take in part of the neighbours' states, so its weight in the filled states and at the Fermi level can be too high.", "r²SCAN puts Lu's filled 4f levels too high, so their centre is too shallow.", "These states are calculated without spin–orbit coupling, which would split Lu 4f.", "The remaining notes are on the crystal's structure and ground state.", "r²SCAN can give a metal moments that are too large, or that the real one lacks, and can choose the wrong order."], "values": {"filled_shells": {"Lu 5d": {"electrons_per_atom": 2.4, "centre_eV": -2.84, "lower_mark_eV": -7.7, "upper_mark_eV": -0.5}, "Lu 4f": {"electrons_per_atom": 14.0, "centre_eV": -4.27, "lower_mark_eV": -4.3, "upper_mark_eV": -4.2}, "Co 3d": {"electrons_per_atom": 7.9, "centre_eV": -1.83, "lower_mark_eV": -3.5, "upper_mark_eV": -0.7}, "Si 3p": {"electrons_per_atom": 3.1, "centre_eV": -3.17, "lower_mark_eV": -5.1, "upper_mark_eV": -0.8}}, "states_at_the_fermi_level_per_eV_per_atom": 0.58, "mean_states_per_eV_per_atom_in_ranges_from_the_fermi_level": {"−1.5 to 0 eV": 1.05, "−0.3 to 0 eV": 0.61, "0 to 0.3 eV": 0.45, "0 to 1.5 eV": 0.47}, "shares_at_the_fermi_level_percent": {"Co 3d": 42, "Lu 5d": 29, "Si 3p": 20, "the rest": 8}, "states_at_the_fermi_level_per_eV_per_atom_of_its_element": {"Lu 5d": 0.49, "Lu 4f": 0.005, "Co 3d": 0.73, "Si 3p": 0.35}}, "structure": {"cell": {"a": 6.66, "b": 4.096, "c": 6.905}, "sites": [["Lu", "4c", 0.0131, 0.25, 0.1946], ["Co", "4c", 0.3445, 0.25, 0.9337], ["Si", "4c", 0.1992, 0.25, 0.603]], "relaxed_in": "r²SCAN", "starting_structure": "a calculated one from the Materials Project"}, "ground_state": {"method": "r²SCAN", "program": "our DFT code", "energy_above_hull_meV_per_atom": 0, "magnetic_order": "antiferromagnetic"}, "notes_on_the_results": {"notes": ["Within 1.5 eV of the Fermi level the density of states, per eV and atom and averaged over about 0.1 eV, is highest (1.49) at −1.25 eV. It stays above half of that from −2.12 to −0.38 eV, which reaches beyond those 1.5 eV. Within 1.5 eV of the Fermi level it is lowest (0.21) at +0.45 eV."]}, "run_times": {"this_property": ["Our DFT code, r²SCAN single point with density of states (12 atoms, 270 k-points, 1,600-point k-mesh for the density of states, spin-polarised): 2.5 min on 16 vCPUs (AMD EPYC)."]}}